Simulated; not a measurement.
{"formula": "V5Co", "space_group": "Cmmm", "property": "relaxed structure and formation energy", "method": {"name": "r²SCAN", "program": "dft", "known_error": "On magnetic metals in our tests, it missed measured formation enthalpies by 0.08 eV per atom and volumes by 2% on average. Its competing phases and elements may have used one too. Put on one zero, their energies agreed within 0.13 meV per atom in nine of ten, but about one magnetic run in fifty ended in another state."}, "notes": ["A learned potential took the relaxation's first steps, and DFT finished it. No distortion of lower symmetry was looked for, except any that an order of spins or orbitals brings, so the crystal may be unstable against one.", "The hull is built from a list of measured and predicted phases of these elements, in the same method. Most of those were relaxed by a learned potential and then loosely by DFT, which in a few left the potential's cell as it was.", "In our tests the cohesive energies of 22 transition metals missed by 0.4 eV per atom on average, and a compound carries its elements' errors in proportion.", "The states at the Fermi level are averaged over about 0.1 eV.", "A label such as V1 counts that element's sites, in the structure's order.", "The formation energy is relative to bcc V and ferromagnetic fcc Co (lower in r²SCAN than its usual form).", "Our list of phases has no other structure of this formula, so none was compared.", "r²SCAN puts the magnetic metals Cr, Fe and Co too low in energy beside many of their compounds, so one that has been made can seem unstable, most of all where that element is among its competing phases. In our tests, the formation energies of CoSb, Co₂P, Zr₂Co, HfCo₂, FeGe, FeSi and Cr₃Si lay about 0.1 to 0.2 eV per atom above measured ones, but those of Pt's alloys with Cr or Fe (CrPt₃, FePt, FePt₃ and Fe₃Pt) lay about as far below.", "r²SCAN can give a metal moments that are too large, or that the real one lacks, and can choose the wrong order."], "values": {"formation_energy_eV_per_atom": -0.084, "energy_above_hull_meV_per_atom": 22, "cohesive_energy_eV_per_atom": 4.77, "band_gap_eV": 0.0, "states_at_fermi_level_per_eV_per_atom": 0.9, "unenhanced_sommerfeld_coefficient_mJ_per_K2_per_mol_of_atoms": 2.12, "density_g_per_cm3": 6.83, "volume_Å3_per_atom": 12.7, "magnetic_order": "ferrimagnetic", "kind_of_order_is_decided_in_this_method": true, "net_moment_μB_per_formula_unit": 0.24, "dimensions_of_bonding": 3, "is_polar": false, "nearest_neighbours_Å": {"V–Co": 2.49, "V–V": 2.52}, "neighbours": {"V1": "10 V (4 at 2.53, 4 at 2.90 and 2 at 2.95 Å) and 4 Co at 2.57 Å", "V2": "12 V (8 at 2.52 to 2.57 and 4 at 2.95 to 2.96 Å) and 2 Co at 2.94 Å", "V3": "2 Co at 2.49 Å and 12 V at 2.57 to 2.96 Å", "Co": "12 V (4 at 2.49, 4 at 2.57 and 4 at 2.94 Å) and 2 Co at 2.95 Å"}, "lowest_mixture_of_other_formulas": [{"formula": "V3Co", "space_group": "Pm-3n", "share_of_atoms": 0.667, "formation_energy_eV_per_atom": -0.16, "structure_is_from": "the Materials Project"}, {"formula": "V", "share_of_atoms": 0.333}], "energy_above_that_mixture_meV_per_atom": 22}, "structure": {"cell": {"a": 2.953, "b": 12.288, "c": 4.201}, "sites": [["V", "2a", 0, 0, 0], ["V", "4i", 0, 0.3331, 0], ["V", "4j", 0, 0.1631, 0.5], ["Co", "2c", 0.5, 0, 0.5]], "relaxed_in": "r²SCAN", "before_relaxation": {"source": "a calculated one from the Alexandria database", "space_group": "Cmmm", "cell": {"a": 2.969, "b": 12.369, "c": 4.185}, "sites": [["V", "2a", 0, 0, 0], ["V", "4i", 0, 0.3341, 0], ["V", "4j", 0, 0.1637, 0.5], ["Co", "2c", 0.5, 0, 0.5]]}}, "notes_on_the_results": {"notes": ["The relaxed crystal is itself among the listed phases, one from Alexandria."]}, "run_times": {"relaxation_and_ground_state": ["The learned potential PET-OMat, first guess at the structure, which DFT may not use (6 atoms): 8 s on 4 vCPUs (Intel Xeon).", "r²SCAN single point, 16 runs: from 8 s (6 atoms, 560 k-points, light settings) to 25 s (12 atoms, 280 k-points, spin-polarised, light settings) on 4 vCPUs (AMD EPYC), summing to 4.7 min.", "r²SCAN single point, 14 runs (12 atoms, spin-polarised): from 12 s (320 k-points, light settings) to 24 s (560 k-points) on 16 vCPUs (AMD EPYC), summing to 3.9 min.", "r²SCAN relaxation, 5 runs (spin-polarised): from 11 s (6 atoms, 560 k-points, 6 steps) to 28 s (12 atoms, 560 k-points, 5 steps) on 16 vCPUs (AMD EPYC), summing to 97 s.", "r²SCAN single point, 6 runs (6 atoms, 560 k-points, spin-polarised, light settings): 30 to 54 s each on 4 vCPUs (AMD EPYC), summing to 4.1 min.", "r²SCAN single point with band energies (6 atoms, 1,120 k-points, bands at 491 k-points, spin-polarised): 17 s on 16 vCPUs (AMD EPYC).", "Together these used 2.1 vCPU-hours."]}}